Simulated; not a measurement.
{"formula": "LaIrSb2", "space_group": "Cmmm", "property": "Mössbauer parameters", "of": {"nucleus": "121Sb"}, "method": {"name": "r²SCAN+rVV10", "program": "dft", "known_error": "In our tests its isomer shifts missed 16 measured ones by 0.5 mm/s on average, and its quadrupole couplings missed 83 measured ones of various elements, three of them Sb's, by 10% in the median."}, "notes": ["The parameters are for atoms at rest. Velocities are for the γ ray of 37.13 keV. The coupling is eQVzz, for the ground level's tabulated quadrupole moment Q of −543 mb (Stone, IAEA, INDC(NDS)-0833, 2021).", "The isomer shift is against InSb, from the density at the nucleus by a straight line that is fitted to the measured shifts of 16 sites. In our tests that line put InSb itself at +0.47 mm/s, and not at zero. How well it ranks similar crystals hasn't been tested.", "Spin–orbit coupling is left out, which can move the gradients at and beside Ir and Sb. In our tests it moved some heavy elements' by next to nothing, and Bi's in Bi₂Se₃ by over half."], "structure": {"cell": {"a": 5.858, "b": 7.995, "c": 4.306}, "sites": [["La", "2a", 0, 0, 0], ["Ir", "2b", 0.5, 0, 0], ["Sb", "4j", 0, 0.3045, 0.5]], "relaxed_in": "r²SCAN+rVV10", "starting_structure": "a calculated one from the Alexandria database"}, "values": {"sites": {"Sb": {"isomer_shift_mm_per_s": 0.26, "quadrupole_coupling_mm_per_s": -10.97, "Vzz_1e21_V_per_m2": 25.0, "asymmetry": 0.29, "Vzz_axis": "along a"}}}, "ground_state": {"method": "r²SCAN+rVV10", "program": "dft", "energy_above_hull_meV_per_atom": 99, "magnetic_order": "none"}, "notes_on_the_results": {"notes": ["By Löwdin's projections, Sb's valence shell holds 1.60 s and 3.44 p electrons, of which the p orbital along the axis of Vzz holds 1.02 electrons, and the two across it 1.21 each on average. These counts move charge from anions to cations, so they compare only between sites with like neighbours, and to about 0.03 electron. In our tests an imbalance of under 0.2 electron followed the gradient poorly. In a few test crystals an s electron was worth about −19 mm/s of shift, and a p electron +1."]}, "run_times": {"this_property": ["r²SCAN+rVV10 single point with electric field gradients, 2 runs (4 atoms): 12 s (3,920 k-points) and 21 s (10,108 k-points) on 16 vCPUs (AMD EPYC).", "r²SCAN+rVV10 single point (4 atoms, 2,112 k-points): 11 s on 16 vCPUs (AMD EPYC).", "Together these used 12 vCPU-minutes."]}}